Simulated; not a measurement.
{"formula": "Ca3SbP", "space_group": "Pnma", "property": "electric field gradients and quadrupole couplings", "method": {"name": "r²SCAN+rVV10", "program": "dft", "known_error": "In our tests on 74 crystals, 83 quadrupole couplings of various elements lay typically 10% from the measured ones, and within 25% four times in five, though small ones can be far off."}, "notes": ["The gradients are for atoms at rest. Vzz is the tensor's principal value of largest size. A coupling is the size of eQVzz/h, for the isotope's tabulated quadrupole moment Q (Stone, IAEA, INDC(NDS)-0833, 2021). A site's number counts its element's sites in the structure's order.", "Spin–orbit coupling is left out, which can move the gradients at and beside Sb. In our tests it moved some heavy elements' by next to nothing, and Bi's in Bi₂Se₃ by over half.", "The remaining notes are on the crystal's structure and ground state.", "The gap in r²SCAN+rVV10 is typically 20 to 30% too narrow, by our tests."], "caution": "Some of these results are doubtful; see the notes after them.", "structure": {"cell": {"a": 7.785, "b": 10.532, "c": 7.404}, "sites": [["Ca", "4c", 0.047, 0.25, 0.1109], ["Ca", "8d", 0.1965, 0.056, 0.6935], ["Sb", "4c", 0.4332, 0.25, 0.9813], ["P", "4a", 0, 0, 0]], "relaxed_in": "r²SCAN+rVV10", "starting_structure": "a calculated one from the Alexandria database"}, "values": {"sites": {"Ca1": {"Vzz_1e21_V_per_m2": -4.6, "asymmetry": 0.83, "isotope": "43Ca", "quadrupole_coupling_size_MHz": 4.53, "highest_NQR_line_MHz": 0.899}, "Ca2": {"Vzz_1e21_V_per_m2": -4.75, "asymmetry": 0.3, "isotope": "43Ca", "quadrupole_coupling_size_MHz": 4.69, "highest_NQR_line_MHz": 0.995}, "Sb": {"Vzz_1e21_V_per_m2": -4.73, "asymmetry": 0.27, "Vzz_axis": "at 64° to its shortest bond (to Ca)", "isotope": "121Sb", "quadrupole_coupling_size_MHz": 62.2, "highest_NQR_line_MHz": 18.4}, "P": {"Vzz_1e21_V_per_m2": -1.53, "asymmetry": 0.97}}}, "ground_state": {"method": "r²SCAN+rVV10", "program": "dft", "energy_above_hull_meV_per_atom": 0, "magnetic_order": "none"}, "notes_on_the_results": {"notes": ["By Löwdin's projections, Sb's p orbital along the axis of Vzz holds 1.45 electrons, and the two across it 1.44 each on average. These counts move charge from anions to cations, so they compare only between sites with like neighbours, and to about 0.03 electron. In our tests an imbalance of under 0.2 electron followed the gradient poorly.", "Where the asymmetry is near 1, Vzz's sign and axis say little."]}, "run_times": {"this_property": ["r²SCAN+rVV10 single point with electric field gradients (20 atoms, 72 k-points): 13 s on 16 vCPUs (AMD EPYC).", "r²SCAN+rVV10 single point (20 atoms, 72 k-points): 21 s on 16 vCPUs (AMD EPYC).", "Together these used 9.1 vCPU-minutes."]}}